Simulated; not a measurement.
{"formula": "YFeBC", "space_group": "P4/nmm", "property": "magnetocrystalline anisotropy and orbital moments", "method": {"name": "r²SCAN with spin–orbit coupling, in the projected form, by second variation, summed by tetrahedra", "program": "dft", "known_error": "On 20 ferromagnetic metals in our tests, given their measured structures and orders, it had the measured easy direction for 16 and the anisotropy constant within a factor of two for 10, but another order can reverse its sign. r²SCAN has no unique form for spins that can tilt. On 60 random magnets with small cells, in the DFT code but with smearing, older PAW data and coarser k-meshes, the spin–orbit part in its multicollinear form, which we trust less, differed from the projected form's by a median of 21%, and had the other sign for 6. In the projected form, second variation came within 10% of self-consistent runs for 56 of the 58 of those that had both."}, "notes": ["These values belong to the calculated collinear order, which may well not be the real one, and another order would have others.", "The anisotropy is for 0 K, and includes the dipolar energy. We haven't tested the orbital moments against measurements.", "The remaining notes are on the crystal's structure and ground state.", "r²SCAN puts the magnetic metals Cr, Fe and Co too low in energy beside many of their compounds, so one that has been made can seem unstable, most of all where that element is among its competing phases.", "r²SCAN can give a metal moments that are too large, or that the real one lacks, and can choose the wrong order."], "caution": "The crystal's structure or ground state is in some doubt; see the notes after the results.", "structure": {"origin_choice": 2, "cell": {"a": 3.532, "c": 8.037}, "sites": [["Y", "2c", 0.25, 0.25, 0.34], ["Fe", "2a", 0.75, 0.25, 0], ["B", "2c", 0.25, 0.25, 0.827], ["C", "2c", 0.25, 0.25, 0.6446]], "relaxed_in": "r²SCAN", "starting_structure": "a calculated one from the Alexandria database"}, "values": {"anisotropy_constant_MJ_per_m3": -1.06, "anisotropy_energy_meV_per_magnetic_atom": -0.33, "easy_plane_at_right_angles_to": "c", "direction_is_clear_of_the_k_point_error": true, "field_that_turns_it_out_of_the_plane_T": 5.4, "spin_magnetisation_T": 0.5, "orbital_moments_μB": {"spins along c": {"Y": -0.002, "Fe": 0.048, "C": -0.002}, "spins along a": {"Y": -0.006, "Fe": 0.08, "C": 0.003}}}, "ground_state": {"method": "r²SCAN", "program": "dft", "energy_above_hull_meV_per_atom": 61, "magnetic_order": "ferromagnetic", "kind_of_order_is_decided_in_this_method": false}, "notes_on_the_results": {"notes": ["Spin–orbit coupling is added to the collinear state by second variation. In r²SCAN the spin moments within atomic spheres are Y −0.04, Fe 2.35, B −0.05, C 0.04 μB.", "The spins lie in the plane at right angles to c. Along c they cost 0.333 meV per magnetic atom more, so K = −1.06 MJ/m³, to within about 0.04 from the k-points and how they are summed.", "In meV per magnetic atom, the energy along a less that along c is made of −0.249 from spin–orbit coupling in second variation with smearing, +0.009 from removing the smearing and −0.094 from the dipolar fields between the atoms (without a sample's shape). Half the change in each element's spin–orbit energy is Y −0.028, Fe −0.218, B +0.000, C −0.002. That splits what two elements cause together equally between them, and would add up to the first part if second order were exact.", "Orbital moments are means over a site's atoms, projected on orthogonalised (Löwdin) atomic orbitals, in second variation, and positive where parallel to the atom's spin.", "As a magnet it has no easy axis, and so no magnetic hardness.", "The dipolar part is summed over the spin density of the run without spin–orbit coupling. It leaves out each atom's field on itself, taking an atom to be all the points that lie nearest to it.", "In its projected form, r²SCAN sees the spin density only along the direction that is being tested, so a tilt of the spins away from that direction has no exchange field.", "The finest k-mesh has 3,456 points. The directions' energies are summed on it by tetrahedra, which have no smearing but converge more slowly with the k-mesh. The density, the spin and orbital moments and the elements' shares have a Gaussian smearing of 0.1 eV. The PAW data and the cutoff, of 561 eV, are the defaults of the DFT code.", "The remaining notes are on the crystal's structure and ground state.", "The magnetic order is undecided, since the lowest states are too close to rank with confidence."]}, "run_times": {"this_property": ["r²SCAN single point (8 atoms, 432 k-points, spin-polarised): 22 s on 4 vCPUs (Intel Xeon).", "NumPy and SciPy, dipolar sum over the spin density: 5 s on 4 vCPUs (Intel Xeon).", "r²SCAN single point with force-theorem magnetic anisotropy, continued from the converged state (8 atoms, 432 k-points, 3,456-point k-mesh for the non-self-consistent bands, spin-polarised): 2.7 min on 4 vCPUs (Intel Xeon).", "Together these used 13 vCPU-minutes."]}}